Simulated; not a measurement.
{"formula": "YSc3Rh", "space_group": "Pmmn", "property": "Bader charges", "method": {"name": "r²SCAN, with Bader's analysis of the density", "program": "our DFT code", "known_error": "In our tests on over 100 crystals, our DFT code's and VASP's mean charges of an element differed by 0.01 e in the median, and by about 0.3 e at most, in perchlorates, where our DFT code's match a calculation with all the electrons."}, "notes": ["Sites are numbered by element in the order of the structure's list, and are given only where an element's atoms differ by 0.05 e or more.", "A Bader charge is not an oxidation state: in a salt it's usually smaller, and in an alloy it also counts how the atoms share the space.", "Our own script averages the atoms' charges, and gives any maximum of the density on a bond between two like atoms of a non-metal or metalloid to those atoms.", "Electrons between the atoms, as in an electride, count as an atom's unless the density has a maximum there."], "structure": {"origin_choice": 2, "cell": {"a": 4.98, "b": 7.542, "c": 6.251}, "sites": [["Y", "2a", 0.25, 0.25, 0.2012], ["Sc", "2b", 0.25, 0.75, 0.0976], ["Sc", "4e", 0.25, 0.0517, 0.6804], ["Rh", "2b", 0.25, 0.75, 0.5086]], "relaxed_in": "r²SCAN", "starting_structure": "a calculated one from the Alexandria database"}, "values": {"mean_charges_e": {"Y": 1.06, "Sc": 0.71, "Rh": -3.19}, "charges_of_unlike_sites_e": {"Sc1": 0.2, "Sc2": 0.96}, "mean_basin_volumes_Å3": {"Y": 21.3, "Sc": 19.3, "Rh": 38.1}}, "ground_state": {"method": "r²SCAN", "program": "our DFT code", "energy_above_hull_meV_per_atom": 105, "magnetic_order": "none"}, "run_times": {"this_property": ["Our DFT code, r²SCAN single point with Bader charges (10 atoms, 400 k-points): 41 s on 4 vCPUs (AMD EPYC)."]}}